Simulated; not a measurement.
{"formula": "Co2AuSi4", "space_group": "R-3m", "property": "plasma frequency and Fermi velocity", "method": {"name": "r²SCAN", "program": "The DFT code and BoltzTraP2 26.3.1", "known_error": "In our tests on 28 metals, its plasma frequencies missed the measured ones by 13% in the median and were mostly too high, most of all in the magnets Fe and FeSn, at 1.7 and 2.6 times the measured."}, "notes": ["BoltzTraP2 interpolated the bands from 256 irreducible k-points. The sums over the Fermi surface are at 300 K, without spin–orbit coupling. The plasma frequency is Drude's, unscreened. All electrons are taken to have one mean free path λ, which isn't calculated. Correlations that make electrons heavier are left out.", "The remaining notes are on the crystal's structure and ground state.", "r²SCAN puts the magnetic metals Cr, Fe and Co too low in energy beside many of their compounds, so one that has been made can seem unstable, most of all where that element is among its competing phases."], "values": {"plasma_frequency_eV": 5.69, "rms_fermi_velocity_1e5_m_per_s": 6.88, "resistivity_times_mean_free_path_1e-16_ohm_m2": 10.8, "lowest_plasma_frequency_eV": 2.62, "highest_plasma_frequency_eV": 6.72, "resistivity_times_mean_free_path_along_best_axis_1e-16_ohm_m2": 7.73, "resistivity_times_mean_free_path_along_worst_axis_1e-16_ohm_m2": 49.5}, "structure": {"cell": {"a": 3.677, "c": 24.712}, "sites": [["Co", "6c", 0, 0, 0.1031], ["Au", "3a", 0, 0, 0], ["Si", "6c", 0, 0, 0.1959], ["Si", "6c", 0, 0, 0.4026]], "relaxed_in": "r²SCAN", "starting_structure": "a calculated one from the Alexandria database"}, "ground_state": {"method": "r²SCAN", "program": "dft", "energy_above_hull_meV_per_atom": 61, "magnetic_order": "none"}, "notes_on_the_results": {"notes": ["The plasma frequency is 6.72 eV in the ab plane and 2.62 along c, with a root mean square of 5.69. On their own k-mesh, these sums have 0.36 states per eV and atom at the Fermi level.", "The resistivity times λ is 7.73 × 10⁻¹⁶ Ω m² in the ab plane and 49.5 along c, with a harmonic mean of 10.8."]}, "run_times": {"this_property": ["r²SCAN single point with band energies, 2 runs (7 atoms, 578 k-points): 12 s (bands at 88 k-points) and 19 s (bands at 256 k-points) on 4 vCPUs (AMD EPYC).", "r²SCAN single point with band energies (7 atoms, 578 k-points, bands at 320 k-points): 8 s on 16 vCPUs (AMD EPYC).", "BoltzTraP2, band interpolation and Boltzmann transport, 2 runs (7 atoms, 6 bands): 9 s (256 irreducible k-points) and 12 s (88 irreducible k-points) on 4 vCPUs (Intel Xeon).", "Together these used 5.6 vCPU-minutes."]}}